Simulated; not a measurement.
{"formula": "NaTlMnBr6", "space_group": "P312", "property": "magnetocrystalline anisotropy and orbital moments", "method": {"name": "r²SCAN with spin–orbit coupling, in the projected form, by second variation", "program": "dft", "known_error": "On insulators with first-row d³ or high-spin d⁵ ions in our tests, it missed the measured anisotropy by up to 0.35 meV per magnetic atom. On eight of those in the DFT code, second variation missed by up to 0.13 meV, which was half of that crystal's measured value, and gave the wrong sign for one with a tiny anisotropy. r²SCAN has no unique form for spins that can tilt. On 60 random magnets with small cells, in the DFT code but with older PAW data and coarser k-meshes, the spin–orbit part in its multicollinear form, which we trust less, differed from the projected form's by a median of 21%, and had the other sign for 6. In the projected form, second variation came within 10% of self-consistent runs for 56 of the 58 of those that had both."}, "notes": ["These values belong to the calculated collinear order, which may well not be the real one, and another order would have others.", "Spin–orbit coupling is added to the collinear state by second variation. In r²SCAN the spin moments within atomic spheres are Mn ±4.45 μB. This calculation leaves out the U, so its moments and gap differ from the ground state's. Without spin–orbit coupling, and on a rough k-mesh, the gap is about 0.5 eV.", "The anisotropy is for 0 K, and includes the dipolar energy. We haven't tested the orbital moments against measurements.", "The remaining notes are on the crystal's structure and ground state.", "In our tests on five chlorides and bromides, the gap in r²SCAN with a U was up to 1.5 eV too narrow.", "r²SCAN+U+rVV10 can choose the wrong magnetic order, or give one to a crystal that really has none."], "caution": "Some of these results are doubtful; see the notes after them.", "values": {"anisotropy_constant_MJ_per_m3": 0.0041, "anisotropy_energy_meV_per_magnetic_atom": 0.0066, "easy_axis": "[203]", "hard_axis": "[1 0 −0.81]", "direction_is_clear_of_the_known_error": false, "orbital_moments_μB": {"spins along [203]": {"Mn": 0.014}, "spins along [120]": {"Mn": 0.015}}}, "structure": {"cell": {"a": 6.882, "c": 6.198}, "sites": [["Na", "1a", 0, 0, 0], ["Tl", "1d", "1/3", "2/3", 0.5], ["Mn", "1e", "2/3", "1/3", 0], ["Br", "6l", 0.3501, 0.0138, 0.7468]], "relaxed_in": "r²SCAN+U+rVV10 (U = 1.7 eV on Mn)", "starting_structure": "a calculated one from the Alexandria database"}, "ground_state": {"method": "r²SCAN+U+rVV10", "program": "dft", "energy_above_hull_meV_per_atom": 68, "magnetic_order": "antiferromagnetic"}, "notes_on_the_results": {"notes": ["In the calculated order, spins are opposed in all of the Mn–Mn pairs at 6.20 Å and in 2/3 at 6.88 Å. The real crystal's pattern can be another.", "The easiest direction comes out as [203]. Spins along [120] cost 0.0066 meV per magnetic atom more, and along [1 0 −0.81], the hardest, 0.1210. The barrier between the first two is K = 0.0041 MJ/m³, to within about 0.0019 from the k-points and their smearing. K is less than semilocal functionals usually miss by in an insulator, so which direction is easier isn't settled. The order has less symmetry than the crystal, and this is for the domain whose spins are reversed by the shortest step along [110] and kept by that along a.", "In meV per magnetic atom, the energy along [120] less that along [203] is made of +0.0029 from spin–orbit coupling in second variation and +0.0037 from the dipolar fields between the atoms (without a sample's shape). Half the change in each element's spin–orbit energy is Na +0.0000, Tl +0.0206, Mn −0.0504, Br +0.0264. That splits what two elements cause together equally between them, and would add up to the first part if second order were exact.", "Orbital moments are means over a site's atoms, projected on orthogonalised (Löwdin) atomic orbitals, in second variation, and positive where parallel to the atom's spin.", "The elements' parts nearly cancel, so second variation may be far off a self-consistent result.", "The dipolar part is summed over the spin density of the run without spin–orbit coupling. It leaves out each atom's field on itself, taking an atom to be all the points that lie nearest to it. With touching spheres as the atoms, it would be +0.0034 meV per magnetic atom, in place of +0.0037.", "In its projected form, r²SCAN sees the spin density only along the direction that is being tested, so a tilt of the spins away from that direction has no exchange field.", "The finest k-mesh has 288 points, with a smearing of 0.05 eV. The directions are compared by their free energies at that smearing. The PAW data and the cutoff, of 528 eV, are the defaults of the DFT code."]}, "run_times": {"this_property": ["r²SCAN single point (18 atoms, 36 k-points, spin-polarised): 2.1 min on 4 vCPUs (Intel Xeon).", "NumPy and SciPy, dipolar sum over the spin density: 31 s on 4 vCPUs (Intel Xeon).", "r²SCAN single point with force-theorem magnetic anisotropy, continued from the converged state (18 atoms, 36 k-points, 288-point k-mesh for the non-self-consistent bands, spin-polarised): 5.3 min on 4 vCPUs (Intel Xeon).", "Together these used 32 vCPU-minutes."]}}